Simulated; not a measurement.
{"formula": "NbReSi", "space_group": "Ima2", "property": "surface energy and work function", "of": {"face": "(0 1 1)", "terminations": ["2 Nb, with 2 Si at 0.47 Å beneath it as cut", "Nb, with Nb at 0.11 Å and 2 Si at 0.50 Å beneath it as cut"]}, "method": {"name": "r²SCAN on a slab", "program": "dft", "known_error": "In our r²SCAN tests, work functions were 0.2 eV too low on average and up to 0.7 (37 faces of 16 crystals), and five elements' mean surface energies within 21% of measurement; compounds' are untested."}, "notes": ["The surface stress is rough: in our test on one face of a metal, it went from 0.8 to 1.9 N/m with the mesh and the thickness.", "The cut breaks 17.2 Nb–Re (2.78 to 2.93 Å), 17.2 Nb–Si (2.65 to 2.69 Å), 12.9 Nb–Nb (3.39 to 3.52 Å) and 8.6 Re–Si (2.54 to 2.57 Å) bonds per nm², for the two new faces together.", "The slab's two sides differ, so its energy and stress are their means, and any pair of numbers is in the order of the terminations.", "The slab is bare and stoichiometric. A learned potential (PET-OMat) chose its cut and starting positions, from which r²SCAN relaxed it, with its middle held. A reconstruction may have been missed, and no other thickness was tried.", "The values leave out spin–orbit coupling."], "values": {"mean_surface_energy_J_per_m2": 2.94, "work_function_eV": [4.32, 4.3], "mean_tensile_surface_stress_averaged_over_directions_N_per_m": 4.1, "outer_atoms_move_out_from_slab_middle_A": [{"Nb": -0.22}, {"Nb": -0.23}]}, "structure": {"cell": {"a": 6.95, "b": 11.57, "c": 6.702}, "sites": [["Nb", "4b", 0.25, 0.0029, 0], ["Nb", "4b", 0.25, 0.2123, 0.3804], ["Nb", "4b", 0.25, 0.6962, 0.8841], ["Re", "4a", 0, 0, 0.338], ["Re", "8c", 0.0333, 0.6265, 0.2153], ["Si", "4b", 0.25, 0.0245, 0.5999], ["Si", "8c", 0.0034, 0.6678, 0.5866]], "relaxed_in": "r²SCAN", "starting_structure": "a calculated one from the Materials Project", "slab": {"atoms": 36, "thickness_A": 11.6, "surface_cell": {"a": 6.95, "b": 7.53, "gamma": 117.5}}}, "ground_state": {"method": "r²SCAN", "program": "dft", "energy_above_hull_meV_per_atom": 0, "magnetic_order": "none"}, "notes_on_the_results": {"notes": ["Another cut of this face gives 2.97 J/m², as the mean of its two sides."]}, "run_times": {"this_property": ["The learned potential PET-OMat, first guess at the structure, which DFT may not use (18 atoms): 11 s on 4 vCPUs (Intel Xeon).", "The learned potential PET-OMat, screening and relaxations of candidate slabs, 3 runs (at most 112 atoms): from 74 s (1 face) to 5.3 min (13 faces) on 16 vCPUs, summing to 7.9 min.", "r²SCAN relaxation in a fixed cell (54 atoms, 25 k-points, cell with vacuum, 6 steps): 7 s on one H100 GPU.", "r²SCAN relaxation in a fixed cell, 3 runs (cell with vacuum): from 67 s (36 atoms, 30 k-points, 6 steps) to 3.2 min (72 atoms, 15 k-points, 7 steps) on 16 vCPUs (AMD EPYC), summing to 5.7 min.", "r²SCAN single point (54 atoms, 64 k-points, cell with vacuum): 7 s on one H100 GPU.", "r²SCAN single point, 2 runs (18 atoms): 2.2 min (896 k-points) and 6.5 min (792 k-points) on 4 vCPUs (Intel Xeon).", "r²SCAN single point, 5 runs: from 42 s (36 atoms, 64 k-points, cell with vacuum) to 3.3 min (72 atoms, 40 k-points, cell with vacuum) on 16 vCPUs (AMD EPYC), summing to 9.8 min.", "Together these used 6.8 vCPU-hours and 14 s of an H100.", "These runs were for 4 cuts of its faces together."]}}